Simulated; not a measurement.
{"formula": "Li3IrH6", "space_group": "Pnma", "property": "electronic permittivity and Born charges", "method": {"name": "HSE06 perturbation theory, with the ions held, on the structure from r²SCAN", "program": "dft", "known_error": "In our tests of HSE06 on 19 crystals without moments, the electronic permittivity was typically 2% from the measured one, and at worst 35% too low."}, "notes": ["The indices and the reflectance, at normal incidence, hold well below the gap and above the vibrations, and the polarisability is by Clausius and Mossotti's relation. A single permittivity is a mean over directions, and the single index and the reflectance follow from the mean electronic permittivity. The principal indices are listed lowest first, and the birefringence is their spread.", "Tensors have x along a and y in the plane of a and b, and a Born tensor is that of the atom at its site's listed position, with a row for each direction of the field. An element's sites are numbered in the structure's order.", "The values leave out spin–orbit coupling.", "The remaining notes are on the crystal's structure and ground state.", "The gap in r²SCAN is typically 20 to 30% too narrow, by our tests.", "With spin–orbit coupling a gap in r²SCAN is usually too narrow, so it needn't be nearer the real one than the gap without."], "caution": "Some of these results are doubtful; see the notes after them.", "values": {"electronic_permittivity": 3.68, "refractive_index": 1.92, "principal_refractive_indices": [1.887, 1.92, 1.949], "birefringence": 0.061, "reflectance_below_the_gap": 0.099, "electronic_polarisability_Å3_per_formula_unit": 9.61, "electronic_permittivity_tensor": [[3.69, 0, 0], [0, 3.8, 0], [0, 0, 3.56]], "born_charges_e": [{"site": "Li1", "mean": 1.12, "tensor": [[1.39, 0, -0.02], [0, 0.83, 0], [0.06, 0, 1.14]]}, {"site": "Li2", "mean": 1.01, "tensor": [[0.6, 0, 0.08], [0, 1.25, 0], [0.21, 0, 1.18]]}, {"site": "Li3", "mean": 1.06, "tensor": [[1.11, 0, 0.05], [0, 1.15, 0], [0.1, 0, 0.93]]}, {"site": "Ir", "mean": -1.41, "tensor": [[-1.31, 0, 0.02], [0, -1.35, 0], [-0.07, 0, -1.58]]}, {"site": "H1", "mean": -0.28, "tensor": [[-0.27, 0, 0.56], [0, 0.1, 0], [0.47, 0, -0.66]]}, {"site": "H2", "mean": -0.3, "tensor": [[-0.26, 0, 0.58], [0, 0.15, 0], [0.54, 0, -0.79]]}, {"site": "H3", "mean": -0.28, "tensor": [[-0.27, -0.43, -0.25], [-0.47, -0.5, -0.33], [-0.23, -0.24, -0.05]]}, {"site": "H4", "mean": -0.32, "tensor": [[-0.35, -0.48, 0.27], [-0.6, -0.56, 0.37], [0.26, 0.3, -0.06]]}]}, "structure": {"cell": {"a": 8.464, "b": 4.742, "c": 8.501}, "sites": [["Li", "4c", 0.0401, 0.25, 0.1323], ["Li", "4c", 0.2292, 0.25, 0.7435], ["Li", "4c", 0.3977, 0.25, 0.0227], ["Ir", "4c", 0.2245, 0.25, 0.3971], ["H", "4c", 0.115, 0.25, 0.5585], ["H", "4c", 0.3294, 0.25, 0.2346], ["H", "8d", 0.1037, 0.0071, 0.3241], ["H", "8d", 0.1559, 0.5033, 0.9688]], "relaxed_in": "r²SCAN", "starting_structure": "a calculated one from the Materials Project"}, "ground_state": {"method": "r²SCAN", "program": "dft", "energy_above_hull_meV_per_atom": 0, "magnetic_order": "none"}, "notes_on_the_results": {"notes": ["Those differ slightly, which adds to the error of any difference between the runs, and can by itself fail a check.", "The field's k-mesh was a little too coarse. So HSE06's response is corrected by two thirds of the change that r²SCAN shows from that mesh to a converged one, since HSE06's electronic permittivity changed by about that share in our tests. Uncorrected, the mean electronic permittivity is 3.66.", "The structure's stability wasn't tested in HSE06. In r²SCAN a vibration at Γ is imaginary, at 189i cm⁻¹."]}, "run_times": {"this_property": ["HSE06 single point (40 atoms, 12 k-points): 15 s on 16 vCPUs (AMD EPYC).", "HSE06 DFPT permittivity and Born charges with their ground state (40 atoms, 12 k-points): 8.4 min on 16 vCPUs (AMD EPYC).", "r²SCAN DFPT permittivity and Born charges with their ground state (40 atoms, 12 k-points): 33 s on 16 vCPUs (AMD EPYC).", "r²SCAN DFPT permittivity and Born charges with their ground state (40 atoms, 24 k-points, further k-points of its own for the field's response): 22 s on 16 vCPUs (AMD EPYC).", "Together these used 2.5 vCPU-hours."]}}